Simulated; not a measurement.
{"material": "P-6m2 WN(0001) on R-3c GaF₃(0001)", "family": "metals on semiconductors and insulators", "design": {"substrate": "GaF3", "film": "WN", "fit": 1}, "method": "One abrupt interface between two stoichiometric slabs in vacuum, at 0 K, with the film strained to the substrate. Indices are on the axes of each space group's standard setting. Each crystal was relaxed beforehand in r²SCAN+rVV10 in VASP. The learned potential PET-MAD ranked its faces and endings, and with D3 chose the arrangement, and but for magnetic metals and some other magnets set the film's thinning and inner displacements and each slab's far face, which DFT holds as they are. r²SCAN+rVV10 in our DFT code (PAW, 480 eV, dipole correction) relaxed up to 6 Å on each side of the interface, and the same atoms of each slab alone, for up to three pairs of endings. The values are those of the pair with the highest work of separation less the cost of its two cuts, which is the potential's less what the bare slabs gain in DFT. Band edges are those of the unstrained bulk crystals in HSE06, plus any spin–orbit shift from r²SCAN in VASP, lined up by the atoms' potentials in each slab's middle, and followed to the interface along any field there.", "check_against_measurements": {"summary": "The barriers were compared with published measurements on 249 pairs, whatever face was measured and with a pair's two barriers related by its measured gap, and were 0.45 eV off for electrons and 0.53 for holes (root mean square), with the largest misses on wide gaps. Their differences between two substrates under one metal beat predicting none, though for electrons only narrowly without the gaps of over 5 eV, but those between two metals on one substrate didn't: they were 0.44 eV off against 0.38, though 70% of those measured at 0.2 eV or more had the right sign. The works were compared with those of 62 pairs, mostly from liquid drops on ceramics or glass and then raised by 28% (the median by which the solid metals' calculated surface energies exceed their liquids' measured surface tensions), and were 0.76 J/m² too high on average, most of all on nitrides, SiC and diamond, and their differences were worse than predicting none (1.04 against 0.54 J/m²). The dipole is unchecked. Where two metals' barriers were calculated to differ by 0.65 eV or more, the measured difference was typically a third of that, so a ranking of metals is the calculation's, and may not hold in real contacts. The 25 electron barriers that were calculated at 0.6 eV or less, with 1.5 eV or more for holes, were 0.5 eV too low on average. About a fifth of the library was added after this comparison: most of its magnets, ordered alloys and semimetals, every crystal of over 24 atoms, and those with Pr, Nd or a noble gas. Eleven electron barriers with those metals, seven of them Cr's, were then 0.77 eV off, or 0.43 without Cr on BN, which was 2.2 eV too low. Three more were stopped unfinished.", "properties": {"electron barrier": {"bar": "missed, with an error in a change of substrate of 0.63 eV, against a bar of 0.40 and 1.31 for predicting no change", "least_change_taken_as_resolved": "0.65 eV"}, "hole barrier": {"bar": "missed, with an error in a change of substrate of 0.80 eV, against a bar of 0.40 and 1.71 for predicting no change", "least_change_taken_as_resolved": "0.8 eV"}}, "failed": {"a barrier's change between two metals on one substrate": "an error of 0.44 eV, against a bar of 0.40 and 0.38 for predicting no change", "work of separation": "an error in a change of 1.04 J/m², against a bar of 0.45 and 0.54 for predicting no change"}}, "known_limit": "Against measurements of liquid metals on crystals with a gap, this method's works of separation did worse than predicting no change. They are those of ideal, clean faces, and can be many times the measured ones, above all on diamond, SiC and nitrides. Our DFT code often warns that a k-mesh, which is shifted off Γ, lacks the crystal's symmetry. For 107 bulk crystals with that warning, the HSE06 gaps were within 0.1 eV of VASP's. Its effect on the slabs is untested.", "warnings": ["Nothing tests how far the two crystals would react in time, or whether this interface could be grown. Other faces, endings or oxygen contents can give very different values."], "caution": "Some of these results are doubtful; see the notes after them.", "substrate": {"formula": "GaF3", "space_group": "R-3c", "lattice_lengths_A": [4.829, 4.829, 13.186], "face": "(0001)", "cells_in_the_ending": 2, "outer_planes_before_relaxing": "F, Ga at 1.1 Å, F₅ at 2.2 Å", "on_the_relaxed_bare_face": "each element's outermost atom lies at a depth of 0.0 Å for F and 1.7 Å for Ga", "hse06_gap_eV": 7.76, "r2scan_rvv10_gap_without_spin_orbit_coupling_eV": 6.19, "spin_orbit_coupling_included": true, "bare_ionisation_energy_eV": 13.46, "bare_electron_affinity_eV": 5.7}, "film": {"formula": "WN", "space_group": "P-6m2", "lattice_lengths_A": [2.845, 2.845, 2.888], "face": "(0001)", "cells_in_the_ending": 1, "outer_planes_before_relaxing": "W, N at 1.4 Å, W at 2.9 Å", "on_the_relaxed_bare_face": "each element's outermost atom lies at a depth of 0.0 Å for W and 1.5 Å for N", "note": "The lattice lengths are the unstrained crystal's, and the bare levels the strained film's.", "bare_work_function_eV": 5.35}, "fit": "6 cells of WN(0001) on 2 of GaF₃(0001), with [10-10] along [11-20], in 40.4 Å² and 120 atoms; the film is strained by −2.0% and −2.0% in the plane and +1.6% along its normal", "values": {"electron_barrier_eV": 1.22, "hole_barrier_eV": 6.54, "work_of_separation_J_per_m2": 1.94, "shortest_distance_across_A": 2.11, "interface_dipole_eV": -1.57}, "standard_errors": {}, "definitions": {"electron_barrier_eV": "The substrate's conduction edge less the Fermi level.", "hole_barrier_eV": "The Fermi level less the substrate's valence edge.", "work_of_separation_J_per_m2": "The energy to part the interface into two relaxed slabs, with the film still strained.", "shortest_distance_across_A": "The shortest distance between an atom of the substrate and one of the film.", "interface_dipole_eV": "How far joining raises the film's levels against the substrate's, from where a common vacuum level puts them."}, "search": ["the learned potential PET-MAD, with D3's dispersion, relaxed 64 placings of 4 pairs of endings, and has a work of separation of 1.96 J/m² for this one", "GaF₃(0001) is made neutral by a partly filled outer plane, and ends, before relaxing and in 2 cells of its face, in F, Ga at 1.1 Å, F₅ at 2.2 Å", "WN ends, before relaxing and in one cell of its face, in W, N at 1.4 Å, W at 2.9 Å"], "other_endings": ["in the same DFT with GaF₃ ending in F₃, Ga₂ at 1.1 Å, F₆ at 2.2 Å, which ranks 0.07 J/m² behind: electron barrier 1.44 eV, hole barrier 6.33 eV, dipole −1.75 eV and work of separation 2.00 J/m², with a bare ionisation energy of 13.42 eV for GaF₃ and W–F nearest across (its joined cell's furthest atom, of F, moved 0.78 Å; less sure, for a rearranged bare slab)"], "bonding": "shortest distance across 2.11 Å (W–F, the film's atom first); contacts within 1.17 times their covalent radii and 0.7 Å of both atoms' shortest: W–F 9.9 per nm² at 2.11–2.37 Å, W–Ga 7.4 per nm² at 2.47–2.81 Å", "structure": {"cell_A": [[-2.415, 4.182, 0.0], [-7.244, -4.182, 0.0], [0.0, 0.0, 46.08]], "symbols": "F Ga F F F F F Ga Ga F F F F F F Ga Ga F F F F F F Ga Ga F F F F F F Ga Ga F F F F F F Ga Ga F F F F F F Ga Ga F F F F F F Ga Ga F F F F F F Ga Ga F F F F F Ga F N W N W N W N W N W N W N W N W N W N W N W N W N W N W N W N W N W N W N W N W N W N W N W N W", "substrate_atoms": 72, "positions_from_the_learned_potential_A": [[-2.76, 1.76, 6.81], [-2.94, 1.62, 8.51], [-3.1, 3.18, 9.51], [-3.13, -0.04, 9.26], [-4.87, 1.7, 8.97], [-6.29, -0.96, 9.05], [-1.16, 1.67, 9.25], [-2.39, -1.31, 10.4], [-7.28, -1.47, 10.37], [-3.98, -1.25, 11.4], [-4.17, 1.43, 11.47], [-1.61, -0.07, 11.61], [-8.74, -1.25, 11.51], [-6.59, -2.88, 11.37], [-6.41, -0.15, 11.51], [-4.85, 0.01, 12.54], [-0.01, 0.01, 12.6], [-0.86, 1.29, 13.68], [-3.06, 2.79, 13.67], [-3.32, 0.14, 13.66], [-5.72, 1.26, 13.66], [-5.45, -1.4, 13.65], [-8.13, 0.14, 13.67], [-2.41, 1.39, 14.77], [-4.83, -2.79, 14.77], [-3.95, 1.52, 15.87], [-1.76, 0.0, 15.87], [-8.78, -1.52, 15.87], [-6.37, -2.66, 15.87], [-6.59, 0.0, 15.87], [-3.95, -1.52, 15.87], [-2.41, -1.39, 16.96], [-7.24, -1.39, 16.96], [-8.12, -0.13, 18.06], [-7.9, -2.79, 18.06], [-3.29, 2.92, 18.06], [-3.29, -0.13, 18.06], [-5.49, 1.39, 18.06], [-5.71, -1.27, 18.06], [-9.66, -0.0, 19.16], [-4.83, 0.0, 19.16], [-1.54, 0.13, 20.26], [-1.76, 2.79, 20.26], [-6.37, -2.92, 20.26], [-6.37, 0.13, 20.26], [-4.17, -1.39, 20.26], [-3.95, 1.27, 20.26], [-2.41, 1.39, 21.36], [-7.24, 1.39, 21.36], [-5.65, -1.45, 22.46], [-7.91, 0.03, 22.48], [-8.08, -2.65, 22.44], [-3.33, 2.56, 22.54], [-3.08, -0.03, 22.48], [-5.78, 1.5, 22.58], [-7.19, -1.38, 23.48], [-2.47, -1.4, 23.6], [-8.75, -1.27, 24.55], [-6.39, -2.75, 24.56], [-6.48, -0.18, 24.83], [-3.96, -1.2, 24.86], [-4.35, 1.37, 24.81], [-1.5, -0.05, 24.5], [-7.14, -4.12, 25.54], [-4.98, -0.03, 25.93], [-5.65, -1.33, 27.19], [-8.38, -0.04, 27.09], [-8.07, -2.75, 26.39], [-3.28, 2.88, 26.45], [-3.4, 0.05, 27.11], [-2.25, 1.77, 27.49], [-5.69, 1.24, 27.21], [-6.61, -0.01, 39.27], [-5.8, -1.41, 38.12], [-6.61, -0.02, 36.59], [-5.81, -1.41, 35.2], [-6.6, -0.02, 33.74], [-5.79, -1.4, 32.24], [-6.6, -0.03, 30.74], [-5.78, -1.44, 29.27], [-1.78, 2.77, 39.27], [-0.98, 1.38, 38.12], [-1.78, 2.77, 36.59], [-0.98, 1.38, 35.2], [-1.78, 2.78, 33.75], [-0.96, 1.39, 32.33], [-1.75, 2.82, 30.93], [-0.97, 1.38, 29.57], [-6.61, -2.8, 39.27], [-8.22, -0.02, 38.12], [-6.61, -2.8, 36.59], [-8.22, -0.02, 35.2], [-6.6, -2.8, 33.74], [-8.18, 0.0, 32.27], [-6.52, -2.81, 30.83], [-8.25, -0.05, 29.29], [-4.2, 1.38, 39.27], [-3.39, -0.02, 38.12], [-4.2, 1.38, 36.59], [-3.39, -0.02, 35.2], [-4.2, 1.38, 33.75], [-3.42, -0.03, 32.29], [-4.22, 1.33, 30.86], [-3.35, -0.02, 29.38], [-1.78, -0.01, 39.27], [-3.39, 2.77, 38.12], [-1.78, -0.02, 36.59], [-3.39, 2.77, 35.2], [-1.78, -0.01, 33.75], [-3.39, 2.77, 32.32], [-1.84, -0.01, 30.95], [-3.4, 2.8, 29.57], [-4.2, -1.41, 39.27], [-5.8, 1.38, 38.12], [-4.2, -1.41, 36.59], [-5.81, 1.38, 35.2], [-4.2, -1.42, 33.74], [-5.82, 1.36, 32.25], [-4.19, -1.43, 30.76], [-5.76, 1.35, 29.29]], "relaxed_positions_A": [[-2.76, 1.76, 6.81], [-2.94, 1.62, 8.51], [-3.1, 3.18, 9.51], [-3.13, -0.04, 9.26], [-4.87, 1.7, 8.97], [-6.29, -0.96, 9.05], [-1.16, 1.67, 9.25], [-2.39, -1.31, 10.4], [-7.28, -1.47, 10.37], [-3.98, -1.25, 11.4], [-4.17, 1.43, 11.47], [-1.61, -0.07, 11.61], [-8.74, -1.25, 11.51], [-6.59, -2.88, 11.37], [-6.41, -0.15, 11.51], [-4.85, 0.01, 12.54], [-0.01, 0.01, 12.6], [-0.86, 1.29, 13.68], [-3.06, 2.79, 13.67], [-3.32, 0.14, 13.66], [-5.72, 1.26, 13.66], [-5.45, -1.4, 13.65], [-8.13, 0.14, 13.67], [-2.41, 1.39, 14.77], [-4.83, -2.79, 14.77], [-3.95, 1.52, 15.87], [-1.76, 0.0, 15.87], [-8.78, -1.52, 15.87], [-6.37, -2.66, 15.87], [-6.59, 0.0, 15.87], [-3.95, -1.52, 15.87], [-2.41, -1.39, 16.96], [-7.24, -1.39, 16.96], [-8.12, -0.13, 18.06], [-7.9, -2.79, 18.06], [-3.29, 2.92, 18.06], [-3.29, -0.13, 18.06], [-5.49, 1.39, 18.06], [-5.71, -1.27, 18.06], [-9.66, 0.0, 19.16], [-4.83, 0.0, 19.16], [-1.54, 0.13, 20.26], [-1.76, 2.79, 20.26], [-6.37, -2.92, 20.26], [-6.37, 0.13, 20.26], [-4.17, -1.39, 20.26], [-3.95, 1.27, 20.26], [-2.41, 1.39, 21.36], [-7.24, 1.39, 21.36], [-5.67, -1.46, 22.42], [-7.88, 0.01, 22.43], [-8.09, -2.64, 22.41], [-3.35, 2.56, 22.49], [-3.07, -0.03, 22.44], [-5.77, 1.52, 22.53], [-7.19, -1.39, 23.49], [-2.47, -1.4, 23.61], [-8.78, -1.22, 24.48], [-6.4, -2.78, 24.51], [-6.46, -0.19, 24.79], [-3.98, -1.19, 24.8], [-4.37, 1.36, 24.76], [-1.5, -0.07, 24.48], [-7.14, -4.12, 25.58], [-4.98, -0.03, 25.94], [-5.64, -1.35, 27.15], [-8.33, 0.01, 27.05], [-8.08, -2.71, 26.31], [-3.23, 2.83, 26.43], [-3.38, 0.06, 27.03], [-2.24, 1.69, 27.49], [-5.7, 1.25, 27.17], [-6.61, -0.02, 39.31], [-5.8, -1.42, 38.15], [-6.61, -0.02, 36.62], [-5.8, -1.42, 35.23], [-6.6, -0.02, 33.84], [-5.78, -1.41, 32.23], [-6.6, -0.04, 30.73], [-5.78, -1.46, 29.26], [-1.78, 2.77, 39.31], [-0.97, 1.37, 38.15], [-1.78, 2.77, 36.62], [-0.97, 1.37, 35.23], [-1.78, 2.77, 33.78], [-0.94, 1.41, 32.34], [-1.74, 2.84, 30.94], [-0.97, 1.38, 29.58], [-6.61, -2.81, 39.31], [-8.22, -0.02, 38.15], [-6.61, -2.81, 36.62], [-8.22, -0.02, 35.23], [-6.61, -2.8, 33.8], [-8.16, 0.02, 32.3], [-6.51, -2.81, 30.8], [-8.23, -0.06, 29.28], [-4.19, 1.37, 39.31], [-3.39, -0.02, 38.15], [-4.19, 1.37, 36.62], [-3.39, -0.02, 35.23], [-4.2, 1.38, 33.8], [-3.46, -0.03, 32.33], [-4.25, 1.32, 30.86], [-3.37, -0.04, 29.4], [-1.78, -0.02, 39.31], [-3.39, 2.77, 38.15], [-1.78, -0.02, 36.62], [-3.39, 2.77, 35.23], [-1.77, -0.03, 33.79], [-3.4, 2.74, 32.32], [-1.85, -0.01, 30.99], [-3.42, 2.84, 29.58], [-4.19, -1.41, 39.31], [-5.8, 1.37, 38.15], [-4.19, -1.42, 36.62], [-5.8, 1.37, 35.23], [-4.2, -1.42, 33.81], [-5.83, 1.35, 32.27], [-4.19, -1.45, 30.73], [-5.75, 1.34, 29.28]], "largest_force_eV_per_A": 0.06}, "notes_on_the_results": {"warnings": ["GaF₃'s bare levels, and so the dipole, are those of its partly filled plane, and may be far from a real surface's. So may the line-up, where the crystals hardly bond.", "The joined cell has rearranged, moving an atom of F in GaF₃ by 2.6 Å, and another search could end elsewhere.", "Alone, the slab of GaF₃ has rearranged, moving an atom of F by 1.5 Å. Its bare levels are that slab's, and the work is measured against it.", "The calculated cell of GaF₃ differs in shape from its measured one by over 5%, so the fit and the strains may not be the real crystal's."]}, "run_times": ["structure search with the learned potential PET-MAD and D3 (120 atoms): 549 s on 16 vCPUs (AMD EPYC).", "r²SCAN+rVV10 potentials and edges of a bulk crystal in our DFT code (8 atoms): 7 s on 16 vCPUs (AMD EPYC).", "HSE06 band edges of a bulk crystal in our DFT code (8 atoms): 15 s on 16 vCPUs (Intel Xeon).", "r²SCAN+rVV10 relaxation of a slab in our DFT code, 5 runs (48 to 120 atoms): 70 to 1,491 s each on 16 vCPUs (Intel Xeon).", "r²SCAN+rVV10 single point of a slab in our DFT code, 5 runs (48 to 120 atoms): 42 to 386 s each on 16 vCPUs (Intel Xeon)."]}